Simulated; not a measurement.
{"formula": "Ca2SnBr6", "space_group": "P-31m", "property": "electric field gradients and quadrupole couplings", "method": {"name": "r²SCAN+rVV10", "program": "dft", "known_error": "In our tests on 74 crystals, 83 quadrupole couplings of various elements lay typically 10% from the measured ones, and within 25% four times in five, though small ones can be far off."}, "notes": ["The gradients are for atoms at rest. Vzz is the tensor's principal value of largest size. A coupling is the size of eQVzz/h, for the isotope's tabulated quadrupole moment Q (Stone, IAEA, INDC(NDS)-0833, 2021).", "Spin–orbit coupling is left out, which can move the gradients at and beside Sn. In our tests it moved some heavy elements' by next to nothing, and Bi's in Bi₂Se₃ by over half.", "The remaining notes are on the crystal's structure and ground state.", "The gap of a halide in r²SCAN+rVV10 is typically 25 to 35% too narrow, by our tests."], "structure": {"cell": {"a": 7.381, "c": 6.247}, "sites": [["Ca", "2c", "1/3", "2/3", 0], ["Sn", "1a", 0, 0, 0], ["Br", "6k", 0.3425, 0, 0.2531]], "relaxed_in": "r²SCAN+rVV10", "starting_structure": "a calculated one from the Alexandria database"}, "values": {"sites": {"Ca": {"Vzz_1e21_V_per_m2": 0.67, "asymmetry": 0.0, "isotope": "43Ca", "quadrupole_coupling_size_MHz": 0.66, "highest_NQR_line_MHz": 0.141}, "Sn": {"Vzz_1e21_V_per_m2": 2.3, "asymmetry": 0.0}, "Br": {"Vzz_1e21_V_per_m2": 7.67, "asymmetry": 0.43, "Vzz_axis": "towards a neighbouring Sn", "isotope": "79Br", "quadrupole_coupling_size_MHz": 57.2, "highest_NQR_line_MHz": 29.5}}}, "ground_state": {"method": "r²SCAN+rVV10", "program": "dft", "energy_above_hull_meV_per_atom": 14, "magnetic_order": "none"}, "notes_on_the_results": {"notes": ["By Löwdin's projections, Br's p orbital along the axis of Vzz holds 1.75 electrons, and the two across it 1.84 each on average. These counts move charge from anions to cations, so they compare only between sites with like neighbours, and to about 0.03 electron. In our tests an imbalance of under 0.2 electron followed the gradient poorly."]}, "run_times": {"this_property": ["r²SCAN+rVV10 single point with electric field gradients (9 atoms, 150 k-points): 16 s on 4 vCPUs (Intel Xeon).", "r²SCAN+rVV10 single point (9 atoms, 150 k-points): 20 s on 4 vCPUs (Intel Xeon).", "Together these used 2.4 vCPU-minutes."]}}